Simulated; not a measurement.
{"formula": "LaRuGe2Si", "space_group": "I4mm", "property": "orbital make-up of the electronic states", "method": {"name": "r²SCAN, with Löwdin's projections of the states", "program": "our DFT code", "known_error": "In our tests on 61 crystals, our DFT code and VASP agreed within 0.05 eV on a centre and 1 point on a share nine times in ten, but another choice of orbitals often changes a share by 10 to 60% of itself, and typically moves a centre by 0.1 eV, or by 0.3 for an early metal's d and 0.7 for a metal's p."}, "notes": ["Our DFT code projects the states on free atoms' orbitals, made orthogonal by Löwdin's method, and our own script averages over energy, so counts and shares are approximate.", "A shell's centre is the mean energy of the middle 80% of its filled states, over all its element's atoms, and its marks are the means around their 10% and 90% points. Its count includes its share of the bonds, so a formally empty shell has one too.", "Energies are from the Fermi level, and states are counted down to −12 eV, or −17 for La 5d, Ge 4s, Ge 4p and Si 3p. A shell may have gaps between its marks, so its centre is a mean and needn't be a level. Weight in a distant band can pull a mark far out, and the centre too.", "Densities of states are of both spins, and are converged to about 5%, except beside narrow peaks and in dips. Those at the Fermi level are averaged over about 0.1 eV, so beside a steep edge they take in its tail.", "The rest of the states lies in shells that aren't named, such as most elements' outer s, or in no orbital, as between the atoms. Most metals' empty p shells aren't projected on, so their neighbours' counts and shares take in part of that weight.", "The d shell of La is wide enough to take in part of the neighbours' states, so its weight in the filled states and at the Fermi level can be too high.", "The f shell of La is empty in the free atom, so its count is mixed in from other states, and its weight in the filled states and at the Fermi level depends much on the projection."], "structure": {"cell": {"a": 4.405, "c": 9.967}, "sites": [["La", "2a", 0, 0, 0], ["Ru", "2a", 0, 0, 0.3471], ["Ge", "4b", 0, 0.5, 0.2394], ["Si", "2a", 0, 0, 0.577]], "relaxed_in": "r²SCAN", "starting_structure": "a calculated one from the Open Quantum Materials Database"}, "values": {"filled_shells": {"La 5d": {"electrons_per_atom": 2.2, "centre_eV": -2.89, "lower_mark_eV": -8.5, "upper_mark_eV": -0.6}, "La 4f": {"electrons_per_atom": 0.2, "centre_eV": -1.76, "lower_mark_eV": -5.6, "upper_mark_eV": -0.3}, "Ru 4d": {"electrons_per_atom": 7.5, "centre_eV": -2.46, "lower_mark_eV": -4.9, "upper_mark_eV": -0.8}, "Ge 4s": {"electrons_per_atom": 1.4, "centre_eV": -8.55, "lower_mark_eV": -10.9, "upper_mark_eV": -3.6}, "Ge 4p": {"electrons_per_atom": 2.6, "centre_eV": -3.31, "lower_mark_eV": -7.6, "upper_mark_eV": -0.9}, "Si 3p": {"electrons_per_atom": 2.6, "centre_eV": -3.19, "lower_mark_eV": -8.1, "upper_mark_eV": -0.9}}, "states_at_the_fermi_level_per_eV_per_atom": 0.37, "mean_states_per_eV_per_atom_in_ranges_from_the_fermi_level": {"−1.5 to 0 eV": 0.62, "−0.3 to 0 eV": 0.36, "0 to 0.3 eV": 0.35, "0 to 1.5 eV": 0.33}, "shares_at_the_fermi_level_percent": {"Ru 4d": 33, "Ge 4p": 17, "Si 3p": 17, "La 5d": 14, "Ge 4s": 5, "La 4f": 5, "the rest": 8}, "states_at_the_fermi_level_per_eV_per_atom_of_its_element": {"La 5d": 0.26, "La 4f": 0.098, "Ru 4d": 0.61, "Ge 4s": 0.05, "Ge 4p": 0.16, "Si 3p": 0.32}}, "ground_state": {"method": "r²SCAN", "program": "our DFT code", "energy_above_hull_meV_per_atom": 66, "magnetic_order": "none"}, "notes_on_the_results": {"notes": ["Within 1.5 eV of the Fermi level the density of states, per eV and atom and averaged over about 0.1 eV, is highest (1.03) at −1.40 eV. It stays above half of that from −2.53 to −0.68 eV, which reaches beyond those 1.5 eV. Within 1.5 eV of the Fermi level it is lowest (0.28) at +1.40 eV."]}, "run_times": {"this_property": ["Our DFT code, r²SCAN single point with density of states (5 atoms, 9×9×9 k-mesh, 16×16×16 k-mesh for the density of states): 51 s on 4 vCPUs (AMD EPYC)."]}}